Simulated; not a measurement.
{"formula": "Ta2Ni3S8", "space_group": "Pbam", "property": "point defect", "of": {"defect": "Tm on Ni's site", "site": ["Ni", "4g", 0.1484, 0.2681, 0]}, "method": {"name": "r²SCAN supercell at one k-point, searched from several starting structures in PBEsol, corrected for its size, and set against HSE06's band edges, with the 4f electrons of Tm held in the core, as many as Tm³⁺ has", "program": "VASP 6.6.1, with our DFT code for the band edges and the permittivity, and pydefect 0.10.1 for the correction", "known_error": "This sort of defect wasn't checked systematically, but donors' levels deeper than 0.1 eV were 0.4 eV from measured ones on average, and anion vacancies' 0.6 eV; any level at which the 4f shell of Tm gains or loses an electron is missing, and so is any charge that needs one; formation energies were 0.5 eV off for Schottky and Frenkel pairs, nearly all in halides, and a like calculation of neutral oxygen vacancies was 0.8 eV off."}, "notes": ["Charges from +1 to −1 were calculated, in a supercell of 78 atoms whose images lie 10.0 Å apart. There, at one mean-value k-point, away from Γ, VASP relaxed twelve defect structures with PBEsol, and then, with r²SCAN, the best at each charge that the defect held. A relaxation stops, often at its first step in the second functional, once it is predicted to gain under 4 meV more in the first or 8 meV in the second, and that gain is counted. One that runs out of steps may have up to 50 meV left. The size correction (after Kumagai and Oba) uses a static permittivity of 12.1 to 17.7 by axis. Of two sites it is on the one that is lowest at a charge of +1, by 0.62 eV in PBEsol. Its other charges were started only there, and on another site its levels may differ."], "caution": "Some of these results are doubtful; see the notes after them.", "structure": {"cell": {"a": 10.36, "b": 14.264, "c": 3.327}, "sites": [["Ni", "2a", 0, 0, 0], ["Ni", "4g", 0.1484, 0.2681, 0], ["Ta", "4h", 0.1888, 0.8742, 0.5], ["S", "4g", 0.015, 0.8455, 0], ["S", "4g", 0.2122, -0.0002, 0], ["S", "4h", 0.0788, 0.3604, 0.5], ["S", "4h", 0.2321, 0.7086, 0.5]], "relaxed_in": "r²SCAN", "starting_structure": "a measured one from the Crystallography Open Database"}, "values": {"host_band_gap_eV": 1.09, "stable_charges": [1, 0], "further_charges_may_be_stable": true, "transition_levels": [{"charges": "+1/0", "above_valence_band_eV": 1.07, "below_conduction_band_eV": 0.01}], "formation_energy_with_fermi_level_at_valence_band_top_eV": {"+1": 1.48, "0": 2.55, "-1": 3.9}, "formation_energy_with_fermi_level_in_mid_gap_eV": 2.02, "growth_for_these_energies": {"favours_the_defect": "most", "chemical_potentials_from_elements_at_0_K_eV": {"Tm": -4.82, "Ni": -0.19}, "in_equilibrium_with": ["solid Ta₂NiS₅ from the Materials Project", "solid Tm₂S₃ from the Materials Project"]}, "unpaired_electrons_outside_4f_shells": {"+1": 0, "0": 1}}, "ground_state": {"method": "r²SCAN", "program": "our DFT code", "energy_above_hull_meV_per_atom": 0, "magnetic_order": "none"}, "notes_on_the_results": {"notes": ["Aligned by the mean electrostatic potential, HSE06's valence-band top lies 0.41 eV below r²SCAN's, and its conduction-band bottom 0.04 eV below r²SCAN's, whose gap is 0.72 eV with the supercell's settings. These values leave out spin–orbit coupling, which hardly changes the ground state's gap. Unless it is said below, a deep level stays put while those edges move, so its depth changes by that edge's shift.", "No negative state was found to be stable in the gap (though the crossing (0/−1) lies only 0.25 eV inside the conduction band).", "At a charge of +1, it has 5 S at 2.52 to 2.82 Å, where Ni had 5 S at 2.24 to 2.34 Å, and lies 1.2 Å off the site, and 2 S atoms have moved 0.7 Å away from the defect's site. At a charge of 0, with one unpaired electron and 70% of the atoms' spin on two Ta and one Tm, it has 5 S at 2.53 to 2.70 Å, where Ni had 5 S at 2.24 to 2.34 Å, and lies 0.9 Å off the site, and 2 S atoms have moved 0.7 Å away from the defect's site.", "The 4f electrons of Tm are held in the core, so any band edge, level or trapping that they would bring is left out. At a charge of −1 the extra electrons spread widely from each of the search's usual starting structures that settled in PBEsol, whose conduction band lies too low. So four distorted starting structures were relaxed again at a k-point where that band lies 0.37 eV higher. None gave a settled structure with those electrons localised in the gap. A DX centre isn't ruled out.", "These further numbers aren't settled. At a charge of 0 the search for a trapped electron found one that is bound by 0.15 eV, but only 21% of it lies on its leading atom. The distortion that traps the electron costs 0.16 eV, so that its light would peak at 0.78 eV.", "The supercell's shape and volume were held, and the strain around this Tm reaches its images, so the formation energies may be too high or too low.", "At a charge of −1, where it isn't stable, the last carriers may be the band's own, which only so small a cell holds near the defect. Only the nearest neighbours are listed, so longer bonds may be left out.", "The remaining notes are on the crystal's structure and ground state.", "At its size, the gap in r²SCAN is typically 20 to 40% too narrow, by our tests, and can be under half the real one."]}, "run_times": {"this_property": ["Our DFT code, HSE06 single point with band energies (26 atoms, 32 k-points, bands at 6 k-points): 5.5 min on 32 vCPUs (AMD EPYC).", "Our DFT code, HSE06 single point (26 atoms, 32 k-points): 3.2 min on 32 vCPUs (AMD EPYC).", "Our DFT code, r²SCAN single point with band energies (26 atoms, 40 k-points, bands at 4 k-points): 34 s on 4 vCPUs (AMD EPYC).", "Our DFT code, r²SCAN DFPT Γ-point phonons, permittivity and Born charges with their ground state (26 atoms, 60 k-points, 144-point k-mesh for the density and further k-points of its own for the field's response): 17 s on one H100 GPU.", "pydefect, finite-size charge corrections, 15 runs: 2 to 6 s each on 4 vCPUs, summing to 42 s.", "Its runs, timed or not, include those on the perfect crystal, and any on an element, but not those behind its hull of competing phases."]}}